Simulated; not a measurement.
{"series": "dissociative adsorption, as the site changes (reaction: SiH₄(g) → SiH₃* + H*; crystal: Si; face: (001)-2×1; cover of the other sites: none; site's atoms: Ge and Ge)", "what_changes": "the site", "about": "These values are gathered from the members' own records, and the series may have further members that aren't given here. A pair of members is compared in the methods that have both. The methods disagree on it if two put it in opposite orders, each by more than any stated margin, and it's otherwise too close to tell if one is within that margin. Signs are counted likewise. A percentage is null where the mean size is within the margin. Agreement between methods doesn't show that they're right.", "quantities": [{"quantity": "the barrier from the lowest earlier minimum on the surface to the saddle, in eV", "methods_and_checks": ["Plane-wave PAW DFT on slabs in the DFT code, with no zero-point terms. A learned potential proposed the structures, r²SCAN+rVV10 converged them, and any other method is a single point on those. This sort of step missed our check against measurements. Against 3 measured activation energies of hydrides' and HCl's sticking on Si(001) and Ge(001), with zero-point terms added and the lowest of our mechanisms for each, r²SCAN+rVV10 was off by 0.33 eV on average (98% of their mean size), and too low in each. On the same structures the error was 0.26 eV (77%) in HSE06-D3(BJ), 0.21 eV (62%) in rev-vdW-DF2, 0.19 eV (57%) in RPBE. An apparent activation energy of sticking is only a rough measure of the saddle's energy from the gas. RPBE has no dispersion term, so can put a state that dispersion binds, as it does a large adsorbed molecule, far too high. The methods' agreement is therefore also counted without it."], "members": [{"member": "at neighbouring atoms of two dimers in one row (bare Ge and bare Ge)", "note": "Its own record lists a doubt.", "r²SCAN+rVV10": 0.55, "HSE06-D3(BJ)": 0.67, "rev-vdW-DF2": 0.59, "RPBE": 0.48}, {"member": "at the two atoms of one dimer (bare Ge and bare Ge)", "r²SCAN+rVV10": 0.55, "HSE06-D3(BJ)": 0.67, "rev-vdW-DF2": 0.67, "RPBE": 0.51}], "agreement": {"margin": 0.03, "all methods but RPBE": {"on_each_member's_sign": {"agree": 2, "disagree": 0}, "on_each_pair's_order": {"agree": 0, "disagree": 0, "too_close_to_tell": 1}}, "all methods": {"on_each_member's_sign": {"agree": 2, "disagree": 0}, "on_each_pair's_order": {"agree": 0, "disagree": 0, "too_close_to_tell": 1}}, "HSE06-D3(BJ) against r²SCAN+rVV10": {"on_each_member's_sign": {"agree": 2, "disagree": 0}, "on_each_pair's_order": {"agree": 0, "disagree": 0, "too_close_to_tell": 1}, "mean_difference": 0.12, "mean_absolute_difference_as_percent_of_the_mean_size": 21.8, "mean_absolute_difference_in_changes_between_members_as_percent_of_their_mean_size": null}, "rev-vdW-DF2 against r²SCAN+rVV10": {"on_each_member's_sign": {"agree": 2, "disagree": 0}, "on_each_pair's_order": {"agree": 0, "disagree": 0, "too_close_to_tell": 1}, "mean_difference": 0.08, "mean_absolute_difference_as_percent_of_the_mean_size": 14.5, "mean_absolute_difference_in_changes_between_members_as_percent_of_their_mean_size": null}, "RPBE against r²SCAN+rVV10": {"on_each_member's_sign": {"agree": 2, "disagree": 0}, "on_each_pair's_order": {"agree": 0, "disagree": 0, "too_close_to_tell": 1}, "mean_difference": -0.055, "mean_absolute_difference_as_percent_of_the_mean_size": 10.0, "mean_absolute_difference_in_changes_between_members_as_percent_of_their_mean_size": null}}}, {"quantity": "the largest rise on the whole way from the reactants to the products, any desorption included, in eV", "methods_and_checks": ["Plane-wave PAW DFT on slabs in the DFT code, with no zero-point terms. A learned potential proposed the structures, r²SCAN+rVV10 converged them, and any other method is a single point on those. This sort of step missed our check against measurements. Against 3 measured activation energies of hydrides' and HCl's sticking on Si(001) and Ge(001), with zero-point terms added and the lowest of our mechanisms for each, r²SCAN+rVV10 was off by 0.33 eV on average (98% of their mean size), and too low in each. On the same structures the error was 0.26 eV (77%) in HSE06-D3(BJ), 0.21 eV (62%) in rev-vdW-DF2, 0.19 eV (57%) in RPBE. An apparent activation energy of sticking is only a rough measure of the saddle's energy from the gas. RPBE has no dispersion term, so can put a state that dispersion binds, as it does a large adsorbed molecule, far too high. The methods' agreement is therefore also counted without it."], "members": [{"member": "at neighbouring atoms of two dimers in one row (bare Ge and bare Ge)", "note": "Its own record lists a doubt.", "r²SCAN+rVV10": 0.55, "HSE06-D3(BJ)": 0.67, "rev-vdW-DF2": 0.59, "RPBE": 0.67}, {"member": "at the two atoms of one dimer (bare Ge and bare Ge)", "r²SCAN+rVV10": 0.55, "HSE06-D3(BJ)": 0.67, "rev-vdW-DF2": 0.67, "RPBE": 0.69}], "agreement": {"margin": 0.03, "all methods but RPBE": {"on_each_member's_sign": {"agree": 2, "disagree": 0}, "on_each_pair's_order": {"agree": 0, "disagree": 0, "too_close_to_tell": 1}}, "all methods": {"on_each_member's_sign": {"agree": 2, "disagree": 0}, "on_each_pair's_order": {"agree": 0, "disagree": 0, "too_close_to_tell": 1}}, "HSE06-D3(BJ) against r²SCAN+rVV10": {"on_each_member's_sign": {"agree": 2, "disagree": 0}, "on_each_pair's_order": {"agree": 0, "disagree": 0, "too_close_to_tell": 1}, "mean_difference": 0.12, "mean_absolute_difference_as_percent_of_the_mean_size": 21.8, "mean_absolute_difference_in_changes_between_members_as_percent_of_their_mean_size": null}, "rev-vdW-DF2 against r²SCAN+rVV10": {"on_each_member's_sign": {"agree": 2, "disagree": 0}, "on_each_pair's_order": {"agree": 0, "disagree": 0, "too_close_to_tell": 1}, "mean_difference": 0.08, "mean_absolute_difference_as_percent_of_the_mean_size": 14.5, "mean_absolute_difference_in_changes_between_members_as_percent_of_their_mean_size": null}, "RPBE against r²SCAN+rVV10": {"on_each_member's_sign": {"agree": 2, "disagree": 0}, "on_each_pair's_order": {"agree": 0, "disagree": 0, "too_close_to_tell": 1}, "mean_difference": 0.13, "mean_absolute_difference_as_percent_of_the_mean_size": 23.6, "mean_absolute_difference_in_changes_between_members_as_percent_of_their_mean_size": null}}}, {"quantity": "the saddle's energy from the gas, in eV", "methods_and_checks": ["Plane-wave PAW DFT on slabs in the DFT code, with no zero-point terms. A learned potential proposed the structures, r²SCAN+rVV10 converged them, and any other method is a single point on those. This sort of step missed our check against measurements. Against 3 measured activation energies of hydrides' and HCl's sticking on Si(001) and Ge(001), with zero-point terms added and the lowest of our mechanisms for each, r²SCAN+rVV10 was off by 0.33 eV on average (98% of their mean size), and too low in each. On the same structures the error was 0.26 eV (77%) in HSE06-D3(BJ), 0.21 eV (62%) in rev-vdW-DF2, 0.19 eV (57%) in RPBE. An apparent activation energy of sticking is only a rough measure of the saddle's energy from the gas. RPBE has no dispersion term, so can put a state that dispersion binds, as it does a large adsorbed molecule, far too high. The methods' agreement is therefore also counted without it."], "members": [{"member": "at neighbouring atoms of two dimers in one row (bare Ge and bare Ge)", "note": "Its own record lists a doubt.", "r²SCAN+rVV10": 0.18, "HSE06-D3(BJ)": 0.18, "rev-vdW-DF2": 0.26, "RPBE": 0.67}, {"member": "at the two atoms of one dimer (bare Ge and bare Ge)", "r²SCAN+rVV10": 0.14, "HSE06-D3(BJ)": 0.14, "rev-vdW-DF2": 0.31, "RPBE": 0.69}], "agreement": {"margin": 0.03, "all methods but RPBE": {"on_each_member's_sign": {"agree": 2, "disagree": 0}, "on_each_pair's_order": {"agree": 0, "disagree": 1}}, "all methods": {"on_each_member's_sign": {"agree": 2, "disagree": 0}, "on_each_pair's_order": {"agree": 0, "disagree": 1}}, "HSE06-D3(BJ) against r²SCAN+rVV10": {"on_each_member's_sign": {"agree": 2, "disagree": 0}, "on_each_pair's_order": {"agree": 1, "disagree": 0}, "mean_difference": 0.0, "mean_absolute_difference_as_percent_of_the_mean_size": 0.0, "mean_absolute_difference_in_changes_between_members_as_percent_of_their_mean_size": 0.0}, "rev-vdW-DF2 against r²SCAN+rVV10": {"on_each_member's_sign": {"agree": 2, "disagree": 0}, "on_each_pair's_order": {"agree": 0, "disagree": 1}, "mean_difference": 0.125, "mean_absolute_difference_as_percent_of_the_mean_size": 78.1, "mean_absolute_difference_in_changes_between_members_as_percent_of_their_mean_size": 225.0}, "RPBE against r²SCAN+rVV10": {"on_each_member's_sign": {"agree": 2, "disagree": 0}, "on_each_pair's_order": {"agree": 0, "disagree": 0, "too_close_to_tell": 1}, "mean_difference": 0.52, "mean_absolute_difference_as_percent_of_the_mean_size": 325.0, "mean_absolute_difference_in_changes_between_members_as_percent_of_their_mean_size": 150.0}}}, {"quantity": "the adsorption energy, in eV", "methods_and_checks": ["Plane-wave PAW DFT on slabs in the DFT code, with no zero-point terms. A learned potential proposed the structures, r²SCAN+rVV10 converged them, and any other method is a single point on those. This sort of step missed our check against measurements. Against 3 measured activation energies of hydrides' and HCl's sticking on Si(001) and Ge(001), with zero-point terms added and the lowest of our mechanisms for each, r²SCAN+rVV10 was off by 0.33 eV on average (98% of their mean size), and too low in each. On the same structures the error was 0.26 eV (77%) in HSE06-D3(BJ), 0.21 eV (62%) in rev-vdW-DF2, 0.19 eV (57%) in RPBE. An apparent activation energy of sticking is only a rough measure of the saddle's energy from the gas. RPBE has no dispersion term, so can put a state that dispersion binds, as it does a large adsorbed molecule, far too high. The methods' agreement is therefore also counted without it."], "members": [{"member": "at neighbouring atoms of two dimers in one row (bare Ge and bare Ge)", "note": "Its own record lists a doubt.", "r²SCAN+rVV10": -0.36, "HSE06-D3(BJ)": -0.49, "rev-vdW-DF2": -0.32, "RPBE": 0.19}, {"member": "at the two atoms of one dimer (bare Ge and bare Ge)", "r²SCAN+rVV10": -0.41, "HSE06-D3(BJ)": -0.53, "rev-vdW-DF2": -0.36, "RPBE": 0.17}], "agreement": {"margin": 0.03, "all methods but RPBE": {"on_each_member's_sign": {"agree": 2, "disagree": 0}, "on_each_pair's_order": {"agree": 1, "disagree": 0}}, "all methods": {"on_each_member's_sign": {"agree": 0, "disagree": 2}, "on_each_pair's_order": {"agree": 0, "disagree": 0, "too_close_to_tell": 1}}, "HSE06-D3(BJ) against r²SCAN+rVV10": {"on_each_member's_sign": {"agree": 2, "disagree": 0}, "on_each_pair's_order": {"agree": 1, "disagree": 0}, "mean_difference": -0.125, "mean_absolute_difference_as_percent_of_the_mean_size": 32.5, "mean_absolute_difference_in_changes_between_members_as_percent_of_their_mean_size": 20.0}, "rev-vdW-DF2 against r²SCAN+rVV10": {"on_each_member's_sign": {"agree": 2, "disagree": 0}, "on_each_pair's_order": {"agree": 1, "disagree": 0}, "mean_difference": 0.045, "mean_absolute_difference_as_percent_of_the_mean_size": 11.7, "mean_absolute_difference_in_changes_between_members_as_percent_of_their_mean_size": 20.0}, "RPBE against r²SCAN+rVV10": {"on_each_member's_sign": {"agree": 0, "disagree": 2}, "on_each_pair's_order": {"agree": 0, "disagree": 0, "too_close_to_tell": 1}, "mean_difference": 0.565, "mean_absolute_difference_as_percent_of_the_mean_size": 146.8, "mean_absolute_difference_in_changes_between_members_as_percent_of_their_mean_size": 60.0}}}, {"quantity": "the reaction energy, in eV", "methods_and_checks": ["Plane-wave PAW DFT on slabs in the DFT code, with no zero-point terms. A learned potential proposed the structures, r²SCAN+rVV10 converged them, and any other method is a single point on those. This sort of step missed our check against measurements. Against 3 measured activation energies of hydrides' and HCl's sticking on Si(001) and Ge(001), with zero-point terms added and the lowest of our mechanisms for each, r²SCAN+rVV10 was off by 0.33 eV on average (98% of their mean size), and too low in each. On the same structures the error was 0.26 eV (77%) in HSE06-D3(BJ), 0.21 eV (62%) in rev-vdW-DF2, 0.19 eV (57%) in RPBE. An apparent activation energy of sticking is only a rough measure of the saddle's energy from the gas. RPBE has no dispersion term, so can put a state that dispersion binds, as it does a large adsorbed molecule, far too high. The methods' agreement is therefore also counted without it."], "members": [{"member": "at neighbouring atoms of two dimers in one row (bare Ge and bare Ge)", "note": "Its own record lists a doubt.", "r²SCAN+rVV10": -1.52, "HSE06-D3(BJ)": -1.54, "rev-vdW-DF2": -1.03, "RPBE": -0.67}, {"member": "at the two atoms of one dimer (bare Ge and bare Ge)", "r²SCAN+rVV10": -1.64, "HSE06-D3(BJ)": -1.71, "rev-vdW-DF2": -1.31, "RPBE": -0.94}], "agreement": {"margin": 0.03, "all methods but RPBE": {"on_each_member's_sign": {"agree": 2, "disagree": 0}, "on_each_pair's_order": {"agree": 1, "disagree": 0}}, "all methods": {"on_each_member's_sign": {"agree": 2, "disagree": 0}, "on_each_pair's_order": {"agree": 1, "disagree": 0}}, "HSE06-D3(BJ) against r²SCAN+rVV10": {"on_each_member's_sign": {"agree": 2, "disagree": 0}, "on_each_pair's_order": {"agree": 1, "disagree": 0}, "mean_difference": -0.045, "mean_absolute_difference_as_percent_of_the_mean_size": 2.8, "mean_absolute_difference_in_changes_between_members_as_percent_of_their_mean_size": 41.7}, "rev-vdW-DF2 against r²SCAN+rVV10": {"on_each_member's_sign": {"agree": 2, "disagree": 0}, "on_each_pair's_order": {"agree": 1, "disagree": 0}, "mean_difference": 0.41, "mean_absolute_difference_as_percent_of_the_mean_size": 25.9, "mean_absolute_difference_in_changes_between_members_as_percent_of_their_mean_size": 133.3}, "RPBE against r²SCAN+rVV10": {"on_each_member's_sign": {"agree": 2, "disagree": 0}, "on_each_pair's_order": {"agree": 1, "disagree": 0}, "mean_difference": 0.775, "mean_absolute_difference_as_percent_of_the_mean_size": 49.1, "mean_absolute_difference_in_changes_between_members_as_percent_of_their_mean_size": 125.0}}}]}